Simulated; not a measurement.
{"title": "The residual resistivity of Al3Ti (D022) with a long-range order of 0.75", "composition, at.%": {"Ti": 25.0, "Al": 75.0}, "the perfect crystal": "Al3Ti (D022), I4/mmm (139)", "series": ["The residual resistivity of Al3Ti (D022) as it loses its order", "The residual resistivity of aluminides with a long-range order of about 0.75"], "method": "The Kubo–Greenwood formula, summed by our own script on the levels and velocities of plane-wave PAW DFT in VASP 6.6.1, in PBEsol, r²SCAN and LDA, all on structures that PBEsol relaxed at 400 eV on 2×2×2 k-points. Each method has one self-consistent run on each cell, on 8 other inequivalent k-points, at 400 eV, with a Gaussian smearing of 0.1 eV and the PBE PAW datasets Al and Ti_pv. The moments are collinear and began parallel, but were free to turn over, and no other magnetic order was tried. Each spin's resistivity is fitted alone, and the two are combined in parallel, as if no spin flipped. PBEsol comes first, since r²SCAN tends to overestimate metals' moments. Since weak moments are easily lost, each run's charge first settled without spin, and moments of 1.2 μB on each Ti then had 20 steps of plain mixing, before Pulay's. The atoms' relaxation had no spin. The perfect crystal was run without spin. A periodic cell conducts perfectly by itself, so each one's conductivity, as a mean over directions, was summed with an added scattering rate η of 0.1 to 0.5 eV (a Lorentzian's half width), and fitted to 1/(ρ + aη) + cη. The result is the cells' mean ρ, and the extrapolation is our own. The atoms are at rest, so it leaves out phonons, as well as grain boundaries, surfaces, spin–orbit coupling and localisation beyond the cell.", "structures found by": "Three supercells of different shapes each had 48 Ti and 144 Al sites. In each, 9 random atoms of each element swapped places. The long-range order is 1 less the shares of each element's sites that hold the other, so that 0 is random. Each cell was shaken and relaxed on the learned potential PET-MAD, and PBEsol then relaxed its atoms and its cell. The disorder is frozen in, and wasn't annealed. We didn't calculate whether the crystal would hold so much, or would hold it in this form, so a real film may instead have other defects, clusters or a second phase.", "our tests": "We compared about 680 of our results with about 3 defects for each 100 sites, in PBEsol, with the dilute limit by another method and program, which they needn't match exactly. In hosts with ample carriers, about 530 defects with no spin gave a median of 0.99 times that limit, with four fifths between 0.78 and 1.22 times, and all between 0.3 and 2.5. Another 70 weak scatterers, whose limit is under 5 µΩ·cm, gave 0.8 to 2.3 times, and 34 that were run with spin 0.2 to 1.9. In semimetals and other hosts with few carriers, 46 gave 0.1 to 3.3 times. That leaves out the cases that we call unresolved and ten whose guests lay in another place, and no larger amount was compared. The functionals share these errors, so their spread is no bound on them.", "lab check": "This method narrowly passed its lab check on crystals. r²SCAN (or PBEsol, for three with moments) was off by a factor of 1.32 on average, where our limit for passing is 1.35, against the measured residual resistivities of 21 crystals with 2 to 26% of vacancies or solutes. It gave 0.6 to 1.3 times the measured value, but 3.5 times for one nitride whose perfect crystal is unstable. It put in the right order all ten pairs that differ only in amount, and whose measured values differ by over 20%. None had interstitials or exchanged atoms, and none was of NiAl, TiN, Ru, Mo, Rh or Ir.", "doubts": ["Its moments began parallel, and its electrons' spins never flip. Unaligned moments or spin–orbit coupling could raise the value. r²SCAN tends to overestimate metals' moments."], "results": {"PBEsol": {"the residual resistivity, in µΩ·cm": 160, "the same from each cell alone, µΩ·cm": [154, 158, 168], "the same from η of 0.2 to 0.6 eV, µΩ·cm": 163, "the same for each spin alone, along the starting moments and against them, as a mean over the cells with spin, µΩ·cm": [320, 320], "the same for the perfect crystal, which should give zero, µΩ·cm": 2.6, "states at the Fermi level, per eV and atom": 0.5, "the perfect crystal's states there": 0.42, "energy over the perfect crystal, eV per atom": 0.104, "mean and largest size of an atom's moment, μB": [0.0, 0.0], "each cell's net moment and the sum of its atoms' moments' sizes, μB": [[0.0, 0.0], [0.0, 0.0], [0.0, 0.0]]}, "r²SCAN": {"the residual resistivity, in µΩ·cm": 159, "the same from each cell alone, µΩ·cm": [154, 158, 163], "the same from η of 0.2 to 0.6 eV, µΩ·cm": 162, "the same for each spin alone, along the starting moments and against them, as a mean over the cells with spin, µΩ·cm": [320, 320], "the same for the perfect crystal, which should give zero, µΩ·cm": 2.1, "states at the Fermi level, per eV and atom": 0.45, "the perfect crystal's states there": 0.4, "energy over the perfect crystal, eV per atom": 0.111, "mean and largest size of an atom's moment, μB": [0.01, 0.44], "each cell's net moment and the sum of its atoms' moments' sizes, μB": [[1.7, 2.4], [1.5, 2.1]]}, "LDA": {"the residual resistivity, in µΩ·cm": 162, "the same from each cell alone, µΩ·cm": [156, 160, 170], "the same from η of 0.2 to 0.6 eV, µΩ·cm": 165, "the same for each spin alone, along the starting moments and against them, as a mean over the cells with spin, µΩ·cm": [320, 320], "the same for the perfect crystal, which should give zero, µΩ·cm": 2.7, "states at the Fermi level, per eV and atom": 0.5, "the perfect crystal's states there": 0.43, "energy over the perfect crystal, eV per atom": 0.107, "mean and largest size of an atom's moment, μB": [0.0, 0.0], "each cell's net moment and the sum of its atoms' moments' sizes, μB": [[0.0, 0.0], [0.0, 0.0], [0.0, 0.0]]}}, "the methods' range, as % of their mean": 2, "each element's rough share of the states at the Fermi level within the atoms' spheres, in PBEsol, %": {"Ti": 87, "Al": 13}, "the relaxed cells, in PBEsol": {"density, g/cm³": 3.38, "the perfect crystal's density, g/cm³": 3.43, "swelling over the perfect crystal with as many sites, % by volume (unsure by 0.5 points or more)": 1.4, "the largest principal strain of any cell against the perfect crystal, at equal volumes, % (unsure by up to 2 points)": 2.8, "rms move of the atoms from their sites, Å": 0.06, "shortest and typical distance from an atom of the first element to the nearest of the second, Å": {"Ti–Ti": [2.73, 2.84], "Ti–Al": [2.64, 2.72], "Al–Al": [2.68, 2.73]}}, "the first cell": {"vectors, Å": [[-7.799, 7.754, -8.348], [3.905, 11.659, 8.368], [11.674, 3.873, -8.331]], "atoms, Å": [["Al", 3.9, 11.63, -12.54], ["Al", 11.69, 5.83, -6.26], ["Al", -5.84, 7.78, -6.33], ["Al", -1.9, 9.73, -8.38], ["Al", -1.92, 11.61, -10.45], ["Al", 0.03, 9.71, -10.52], ["Al", -3.83, 7.76, -8.36], ["Al", -3.85, 7.76, -4.22], ["Al", -3.85, 9.75, -6.29], ["Al", -1.86, 7.77, -6.26], ["Al", 9.69, 9.72, -8.33], ["Al", -1.98, 7.77, -2.09], ["Al", -0.04, 5.88, -2.08], ["Al", -0.01, 7.77, -4.16], ["Al", 0.01, 9.72, -6.27], ["Al", 1.92, 7.78, -6.24], ["Al", 1.94, 9.7, -8.36], ["Al", 1.98, 11.62, -10.47], ["Al", 3.91, 9.69, -10.46], ["Al", -0.02, 3.93, 0.01], ["Al", 11.7, 7.8, -4.17], ["Al", 11.65, 9.74, -6.21], ["Al", 2.01, 3.92, 2.02], ["Al", 1.99, 5.89, 0.02], ["Al", 1.88, 7.8, -2.06], ["Al", 3.88, 5.8, -2.07], ["Al", 3.84, 7.76, -4.13], ["Al", 3.87, 9.68, -6.23], ["Al", 5.82, 7.78, -6.24], ["Al", 5.81, 9.7, -8.32], ["Al", 5.85, 11.59, -10.41], ["Al", 7.78, 9.7, -10.43], ["Al", -3.87, 11.66, -4.15], ["Al", -3.85, 13.55, -6.26], ["Al", -1.91, 11.64, -6.28], ["Al", 5.86, 5.78, -4.2], ["Al", -1.91, 13.53, -8.4], ["Al", 5.85, 7.77, -2.07], ["Al", 0.06, 13.54, -10.43], ["Al", 7.78, 7.76, -4.15], ["Al", 7.74, 9.7, -6.21], ["Al", 9.66, 7.8, -6.21], ["Al", 1.97, 13.56, -8.34], ["Al", 1.98, 15.55, -10.42], ["Al", 3.85, 13.58, -10.42], ["Al", 9.71, 13.57, -8.29], ["Al", -1.96, 11.63, -2.1], ["Al", -0.04, 9.71, -2.06], ["Al", -0.01, 11.62, -4.18], ["Al", 0.01, 13.53, -6.27], ["Al", 1.96, 11.63, -6.25], ["Al", 11.68, 11.63, -4.11], ["Al", 0.02, 9.72, 2.12], ["Al", 1.92, 7.8, 2.13], ["Al", 1.92, 9.73, 0.03], ["Al", 1.91, 11.64, -2.06], ["Al", 3.86, 9.75, -2.05], ["Al", 3.88, 11.65, -4.16], ["Al", 3.92, 13.56, -6.21], ["Al", 5.81, 11.61, -6.23], ["Al", 5.85, 13.58, -12.48], ["Al", 5.82, 13.57, -8.37], ["Al", 7.82, 13.56, -10.43], ["Al", 5.84, 17.43, -8.33], ["Al", 5.85, 19.37, -10.39], ["Al", -3.9, 13.56, -2.1], ["Al", 3.96, 7.81, 0.02], ["Al", 3.9, 7.78, 4.2], ["Al", 3.87, 9.78, 2.14], ["Al", -1.94, 15.54, -6.22], ["Al", 5.83, 9.8, 0.05], ["Al", 5.81, 11.64, -2.05], ["Al", 7.78, 9.74, -2.05], ["Al", 7.74, 11.59, -4.14], ["Al", 7.7, 13.55, -6.25], ["Al", 9.7, 11.6, -6.23], ["Al", 7.79, 7.8, 0.03], ["Al", -0.01, 15.51, -4.15], ["Al", 7.78, 9.78, 2.12], ["Al", 1.98, 15.5, -6.2], ["Al", 1.95, 17.47, -8.27], ["Al", 9.74, 11.61, -2.0], ["Al", 3.9, 17.45, -10.39], ["Al", -2.0, 13.55, -0.01], ["Al", -2.02, 15.48, -2.06], ["Al", -0.02, 13.53, -2.09], ["Al", 11.68, 15.53, -4.09], ["Al", 0.01, 13.53, 2.14], ["Al", 1.94, 11.66, 2.14], ["Al", 1.97, 13.56, 0.01], ["Al", 2.0, 15.49, -2.13], ["Al", 3.89, 13.56, -2.1], ["Al", 3.91, 17.45, -6.17], ["Al", 5.84, 15.5, -6.19], ["Al", 5.83, 21.31, -8.26], ["Al", 13.63, 15.53, -2.03], ["Al", -3.93, 17.44, -2.01], ["Al", 3.88, 11.65, 4.24], ["Al", 3.88, 13.57, 2.14], ["Al", 5.82, 11.68, 2.14], ["Al", 5.8, 13.58, 0.04], ["Al", 5.85, 15.52, -2.09], ["Al", 7.76, 13.56, -2.02], ["Al", 7.79, 15.53, -4.15], ["Al", 7.77, 17.44, -6.24], ["Al", 9.72, 15.54, -6.24], ["Al", -2.01, 19.39, -2.01], ["Al", 0.02, 17.45, -2.09], ["Al", 7.76, 11.66, 4.21], ["Al", 7.75, 13.59, 2.09], ["Al", 9.75, 11.68, 2.12], ["Al", 9.67, 13.55, -4.16], ["Al", 9.69, 15.53, -2.04], ["Al", 11.67, 13.54, -2.04], ["Al", 5.86, 19.4, -6.2], ["Al", 0.05, 15.46, 0.0], ["Al", 0.0, 15.53, 4.16], ["Al", -3.84, 5.82, -6.26], ["Al", 2.04, 15.52, 2.13], ["Al", 2.03, 17.46, -0.01], ["Al", 2.0, 19.43, -2.14], ["Al", 3.91, 17.47, -2.13], ["Al", 9.69, 5.81, -8.3], ["Al", -2.02, 3.89, -2.08], ["Al", -0.05, 1.91, -2.03], ["Al", -0.02, 3.88, -4.12], ["Al", 0.02, 5.82, -6.26], ["Al", 5.8, 15.51, 2.14], ["Al", 5.81, 17.5, 0.0], ["Al", 1.97, 7.76, -10.47], ["Al", 7.82, 17.5, -2.04], ["Al", 7.84, 19.41, -4.16], ["Al", 7.8, 21.32, -6.28], ["Al", 9.72, 19.37, -6.27], ["Al", 1.96, 3.91, -2.06], ["Al", 3.91, 1.99, -2.09], ["Al", 3.84, 3.87, -4.21], ["Al", 3.78, 5.83, -6.25], ["Al", 5.78, 5.85, -8.23], ["Al", 5.84, 7.77, -10.41], ["Al", 11.65, 17.53, -2.07], ["Al", 11.65, 15.56, 0.05], ["Al", 7.83, 3.86, -4.27], ["Al", 1.99, 11.64, -14.56], ["Ti", 7.74, 23.25, -8.29], ["Ti", 9.71, 13.59, 4.14], ["Ti", -1.96, 5.8, -4.21], ["Ti", -0.01, 7.76, -8.4], ["Ti", 2.02, 9.67, -12.54], ["Ti", 1.89, 5.83, -4.09], ["Ti", 3.85, 7.79, -8.34], ["Ti", 5.88, 9.71, -12.62], ["Ti", 3.96, 3.93, -0.02], ["Ti", 7.74, 7.78, -8.31], ["Ti", 9.76, 5.87, -4.19], ["Ti", -1.93, 9.69, -4.21], ["Ti", 0.04, 11.62, -8.4], ["Ti", -0.05, 7.79, 0.05], ["Ti", 1.94, 9.71, -4.13], ["Ti", 3.9, 11.62, -8.35], ["Ti", 5.83, 15.51, -10.46], ["Ti", 1.98, 5.82, 4.13], ["Ti", 5.79, 9.68, -4.09], ["Ti", 7.76, 11.64, -8.32], ["Ti", 9.7, 9.72, -4.12], ["Ti", -1.91, 13.63, -4.2], ["Ti", -0.04, 11.64, 0.04], ["Ti", 1.89, 13.56, -4.18], ["Ti", 3.91, 15.52, -8.32], ["Ti", 3.92, 15.56, -4.13], ["Ti", 1.94, 9.71, 4.24], ["Ti", 3.86, 11.67, 0.04], ["Ti", 5.87, 13.54, -4.13], ["Ti", 7.75, 15.48, -8.33], ["Ti", -1.94, 17.45, -4.1], ["Ti", -1.85, 17.45, -0.01], ["Ti", 7.77, 11.66, 0.03], ["Ti", 9.73, 13.61, 0.08], ["Ti", 3.91, 19.36, -8.25], ["Ti", 3.93, 19.36, -4.17], ["Ti", 11.67, 13.66, 2.12], ["Ti", 1.82, 17.44, -4.14], ["Ti", 1.95, 13.62, 4.24], ["Ti", 3.9, 15.52, -0.01], ["Ti", 5.96, 17.47, -4.14], ["Ti", 7.76, 19.37, -8.31], ["Ti", 5.81, 13.57, 4.33], ["Ti", 1.96, 1.95, -0.07], ["Ti", 7.7, 15.56, 0.03], ["Ti", 5.79, 3.89, -6.29], ["Ti", 9.74, 17.47, -4.15], ["Ti", 7.81, 5.8, -6.23]]}, "run_times": ["relaxations with the learned potential PET-MAD, and not DFT, 4 runs (192 atoms): 29 to 39 s each on 4 vCPUs (AMD EPYC, Intel Xeon).", "PBEsol relaxation, in VASP, 4 runs (192 atoms): 343 to 1,314 s each on 32 vCPUs (AMD EPYC).", "r²SCAN single point with optical matrix elements, in VASP, 6 runs (192 atoms): 886 to 10,106 s each on 32 vCPUs (AMD EPYC, Intel Xeon).", "PBEsol single point with optical matrix elements, in VASP, 6 runs (192 atoms): 822 to 5,046 s each on 32 vCPUs (AMD EPYC, Intel Xeon).", "LDA single point with optical matrix elements, in VASP, 6 runs (192 atoms): 709 to 4,998 s each on 32 vCPUs (AMD EPYC, Intel Xeon)."]}